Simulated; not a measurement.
{"formula": "Ba3Nb16O23", "space_group": "Cmmm", "property": "surface energy and work function", "of": {"face": "(1 1 0)", "terminations": ["O, with Ba at 0.36 Å and NbO at 1.05 Å beneath it as cut", "O, with NbO at 1.05 Å beneath it as cut"]}, "method": {"name": "r²SCAN on a slab", "program": "dft", "known_error": "In our r²SCAN tests, work functions were 0.2 eV too low on average and up to 0.7 (37 faces of 16 crystals), and five elements' mean surface energies within 21% of measurement; compounds' are untested."}, "notes": ["The surface stress is rough: in our test on one face of a metal, it went from 0.8 to 1.9 N/m with the mesh and the thickness.", "The cut isn't flat, but goes round some atoms.", "The cut breaks 23.6 Ba–O (2.88 to 3.00 Å) and 7.9 Nb–O (2.11 to 2.20 Å) bonds per nm², for the two new faces together.", "The slab's two sides differ, so its energy and stress are their means, and any pair of numbers is in the order of the terminations.", "The slab is bare and stoichiometric. A learned potential (PET-OMat) chose its cut and starting positions, from which r²SCAN relaxed it, with its middle held. A reconstruction may have been missed, and no other thickness was tried."], "structure": {"cell": {"a": 12.492, "b": 20.965, "c": 4.167}, "sites": [["Ba", "2a", 0, 0, 0], ["Ba", "4i", 0, 0.201, 0], ["Nb", "4h", 0.3274, 0, 0.5], ["Nb", "4j", 0, 0.3989, 0.5], ["Nb", "8p", 0.1711, 0.3983, 0], ["Nb", "8q", 0.1667, 0.3048, 0.5], ["Nb", "8q", 0.169, 0.101, 0.5], ["O", "2c", 0.5, 0, 0.5], ["O", "4g", 0.334, 0, 0], ["O", "4h", 0.1596, 0, 0.5], ["O", "4i", 0, 0.4035, 0], ["O", "4j", 0, 0.1032, 0.5], ["O", "4j", 0, 0.2988, 0.5], ["O", "8p", 0.1598, 0.3005, 0], ["O", "8p", 0.1615, 0.0993, 0], ["O", "8q", 0.1665, 0.1996, 0.5]], "relaxed_in": "r²SCAN", "starting_structure": "a calculated one from the Materials Project", "slab": {"atoms": 42, "thickness_A": 10.7, "surface_cell": {"a": 4.17, "b": 12.2, "gamma": 90.0}}}, "values": {"mean_surface_energy_J_per_m2": 1.32, "work_function_eV": [2.5, 4.1], "mean_tensile_surface_stress_averaged_over_directions_N_per_m": 0.9, "outer_atoms_move_out_from_slab_middle_A": [{"O": -0.07}, {"O": -0.07}]}, "ground_state": {"method": "r²SCAN", "program": "dft", "energy_above_hull_meV_per_atom": 0, "magnetic_order": "none"}, "run_times": {"this_property": ["The learned potential PET-OMat, first guess at the structure, which DFT may not use (42 atoms): 9 s on 4 vCPUs (Intel Xeon).", "The learned potential PET-OMat, screening and relaxations of candidate slabs, 4 runs: from 51 s (at most 112 atoms, 1 face) to 3.7 min (at most 200 atoms, 9 faces) on 16 vCPUs, summing to 9.1 min.", "r²SCAN relaxation in a fixed cell (42 atoms, 27 k-points, cell with vacuum, 6 steps): 4 s on one H100 GPU.", "r²SCAN relaxation in a fixed cell, 2 runs (cell with vacuum, 7 steps): 64 s (42 atoms, 27 k-points) and 86 s (84 atoms, 18 k-points) on 16 vCPUs (AMD EPYC).", "r²SCAN single point (42 atoms, 65 k-points, cell with vacuum): 4 s on one H100 GPU.", "r²SCAN single point, 5 runs: from 61 s (42 atoms, 65 k-points, cell with vacuum) to 89 s (42 atoms, 455 k-points) on 16 vCPUs (AMD EPYC), summing to 6.5 min.", "Together these used 4.8 vCPU-hours and 8 s of an H100.", "These runs were for 3 cuts of its faces together."]}}